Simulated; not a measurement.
{"formula": "Sm3MnGaS7", "space_group": "P6_3", "property": "refractive index and optical absorption", "method": {"name": "r²SCAN by independent particles, moved to HSE06's gap, without excitons, local fields, phonons or spin–orbit coupling", "program": "our DFT code", "known_error": "We have no test on magnets or with 4f electrons held in the core, and in our tests on 54 other crystals with direct gaps over 1.2 eV, it missed the refractive index measured below the gap by 3% on average."}, "notes": ["In a magnet one shift for all transitions is crude, and those within an ion's own shell, which colour many such crystals, are missing. The 4f electrons of Sm are held in the core, so every transition from or to them is missing, and the real crystal can absorb light below these onsets.", "The onsets share the error of HSE06's gap. In our tests on eight chalcogenides of divalent manganese, HSE06 missed the measured gap by 0.3 eV on average, and was about 1 eV too narrow in the one oxide.", "Coordinates of k are in the reciprocal axes of the conventional cell.", "The remaining notes are on the crystal's structure and ground state.", "Sm is calculated as trivalent, with its 4f electrons held in the core, so their moment and levels are left out. Its PAW file is pslibrary's, regenerated with an added f projector that was set by agreement with VASP.", "Sm's empty 4f level may really lie below the conduction band, and narrow the gap.", "r²SCAN can choose the wrong magnetic order, or give one to a crystal that really has none."], "caution": "The crystal's structure or ground state is in some doubt; see the notes after the results.", "values": {"refractive_index_at_long_wavelengths": 2.52, "electronic_permittivity": 6.33, "refractive_index_at_589_nm": 2.66, "refractive_index_at_589_nm_by_polarisation": {"across c": 2.64, "along c": 2.7}, "birefringence_at_long_wavelengths": 0.037, "birefringence_at_589_nm": 0.064, "abbe_number": 12, "onset_of_direct_absorption_at_1_per_μm_eV": 2.93, "onset_above_band_gap_eV": 0.12, "onset_of_direct_absorption_at_10_per_μm_eV": 3.49, "direct_absorption_at_589_nm_per_μm": 0, "efficiency_of_an_ideal_solar_cell_0.5_μm_thick_by_direct_absorption_percent": 5.2}, "structure": {"cell": {"a": 9.863, "c": 6.159}, "sites": [["Sm", "6c", 0.1511, 0.3781, 0], ["Mn", "2a", 0, 0, 0.31], ["Ga", "2b", "1/3", "2/3", 0.4223], ["S", "2b", "1/3", "2/3", 0.7868], ["S", "6c", 0.1, 0.2398, 0.5751], ["S", "6c", 0.0928, 0.5728, 0.2692]], "relaxed_in": "r²SCAN", "starting_structure": "a calculated one from the Materials Project"}, "ground_state": {"method": "r²SCAN", "program": "our DFT code", "energy_above_hull_meV_per_atom": 0, "magnetic_order_without_4f_moments": "antiferromagnetic"}, "notes_on_the_results": {"notes": ["Every transition is moved up by 0.98 eV, which makes the least direct gap 2.93 eV, as in HSE06. The band gap in HSE06 is 2.81 eV, and without phonons nothing is absorbed between the two.", "The transition across r²SCAN's least direct gap, at a point near k = (0.26, 0.09, 0.44), is weak: its Kane energy 2|p|²/m is 0.05 eV, as a mean over polarisations (0.03 across c and 0.08 along c). The first transition at that point whose mean Kane energy is 1 eV or more lies 2.10 eV higher.", "Up to 10 eV, the mean ε₂, smoothed, has a peak of 10 at 7.0 eV.", "Sunlight (AM1.5G) offers 3.1 mA/cm² above the band gap of 2.81 eV, of which a film 500 nm thick on a mirror, with no reflection at its front, absorbs 2.3 by direct transitions. With only the radiative loss of a perfect absorber with that gap, a film's efficiency would be 5.2%.", "The remaining notes are on the crystal's structure and ground state.", "Without a U, the gap in r²SCAN of a compound with moments on an open d shell can be several times too narrow."]}, "run_times": {"this_property": ["Our DFT code, HSE06 single point with band energies (24 atoms, 36 k-points, bands at 4 k-points, spin-polarised): 9.4 min on 32 vCPUs (AMD EPYC).", "Our DFT code, r²SCAN single point with independent-particle optics, 2 runs (24 atoms, 96 k-points, spin-polarised): 84 s (1 k-point for the optics, 80 empty bands) and 35 min (138 empty bands) on 16 vCPUs (AMD EPYC).", "Together these used 15 vCPU-hours."]}}